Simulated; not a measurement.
{"formula": "K3TbSi3O8(OH)2", "space_group": "Pnma", "property": "effective masses", "method": {"name": "r²SCAN without spin–orbit coupling or phonons, as the bare bands' conductivity masses, averaged over each edge's carriers at 300 K", "program": "Our DFT code and BoltzTraP2 26.3.1"}, "notes": ["A carrier's mass is the harmonic mean over directions.", "The distance to the next band is the least at one k-point, among the states within 0.1 eV of the edge.", "Real 4f levels, which are left out, can lie within the gap, and then take the place of a band edge.", "Values are capped at 50 mₑ. A heavier mass is only rough, and the interpolation's noise can make it far too light.", "The remaining notes are on the crystal's structure and ground state.", "Tb is calculated as trivalent, with its 4f electrons held in the core, so their moment and levels are left out. Its PAW file is pslibrary's, regenerated with an added f projector that was set by agreement with VASP.", "Tb's filled 4f level can really lie above the anions' bands, and narrow the gap greatly.", "The gap in r²SCAN is usually too narrow, unless a real 4f level lies inside it."], "caution": "Some of these results are doubtful; see the notes after them.", "structure": {"cell": {"a": 13.219, "b": 13.505, "c": 5.892}, "sites": [["K", "4c", 0.1267, 0.25, 0.0773], ["K", "8d", 0.1373, 0.017, 0.4162], ["Tb", "4c", 0.4587, 0.25, 0.9174], ["H", "8d", 0.0722, 0.0621, 0.8892], ["Si", "4c", 0.2478, 0.25, 0.5824], ["Si", "8d", 0.0986, 0.6021, 0.9155], ["O", "4c", 0.1273, 0.25, 0.5678], ["O", "4c", 0.294, 0.25, 0.8326], ["O", "8d", 0.0313, 0.6291, 0.136], ["O", "8d", 0.043, 0.6279, 0.6809], ["O", "8d", 0.1313, 0.0174, 0.9174], ["O", "8d", 0.2115, 0.6532, 0.9344]], "relaxed_in": "r²SCAN", "starting_structure": "a measured one from the Crystallography Open Database"}, "values": {"electron_mass_mₑ": 0.49, "electron_masses_by_direction_mₑ": {"along b": 0.46, "along c": 0.5, "along a": 0.51}, "electron_density_of_states_mass_mₑ": 0.49, "effective_density_of_conduction_states_at_300_K_per_cm3": 8.5e+18, "conduction_bottom_at": "Γ", "distance_to_the_next_conduction_band_eV": 0.78, "hole_mass_mₑ": 12, "hole_masses_by_direction_mₑ": {"along c": 4.6, "along a": "over 50", "along b": "over 50"}, "hole_density_of_states_mass_mₑ": 15, "effective_density_of_valence_states_at_300_K_per_cm3": 1.5e+21, "valence_top_at": "Γ", "distance_to_the_next_valence_band_eV": 0.0}, "ground_state": {"method": "r²SCAN", "program": "our DFT code", "energy_above_hull_meV_per_atom": 0, "magnetic_order_without_4f_moments": "none"}, "notes_on_the_results": {"notes": ["Holes, whose edge lies at Γ: 4.56 mₑ along c, 77 along a and 100 along b, with a harmonic mean of 12.4. Their density-of-states mass, with all bands and valleys, is 15.4 mₑ. At the edge's own wavevector, the next band lies 0.01 eV lower. Among the states within 0.1 eV of the edge, that vertical distance falls to zero."], "on_the_method": {"known_error": "We have no test on bands as narrow as its holes', whose masses depend strongly on the functional, and whose real carriers often hop as small polarons."}}, "run_times": {"this_property": ["Our DFT code, r²SCAN single point with band energies, 7 runs (76 atoms, 8 k-points): from 10 s (bands at 1 k-point) to 4.4 min (bands at 320 k-points) on 16 vCPUs (AMD EPYC), summing to 13 min.", "BoltzTraP2, band interpolation and Boltzmann transport (76 atoms, 26 bands, 355 irreducible k-points): 10 s on 4 vCPUs (AMD EPYC).", "Together these used 3.4 vCPU-hours."]}}